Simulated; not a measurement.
{"formula": "RbBi2", "space_group": "Fd-3m", "property": "sound speeds, the Debye temperature, and rough estimates of the thermal conductivity", "method": {"name": "Christoffel's equation for sound, starting from the crystal as relaxed in vdW-DF2", "program": "VASP 6.6.1", "run_in": "vdW-DF2", "by_quantity": ["Debye temperature, longitudinal speed of sound, transverse speed of sound: vdW-DF2, from the elastic constants"], "in_general": "The elastic constants, from strained cells in the ground state's own method, give the speeds and the Debye temperature. Cahill's model gives the conductivity of a glass, and Slack's formula a rough one for the crystal, with no scattering calculated and the anharmonicity guessed from Poisson's ratio. In our test on 51 measured crystals, with r²SCAN's elastic constants, Slack's was typically off by a factor of 2.6, either way. The ground state's own program gives the stresses. Our own scripts fit the elastic constants to them, and apply the published formulas."}, "values": {"longitudinal_sound_speed_of_a_polycrystal_in_km/s": 2.25, "shear_sound_speed_of_a_polycrystal_in_km/s": 1.02, "Debye_mean_of_the_sound_speeds_in_km/s": 1.15, "highest_sound_speed_in_any_direction_in_km/s": 2.26, "lowest_sound_speed_in_any_direction_in_km/s": 1.01, "acoustic_impedance_of_a_polycrystal_in_MRayl": 15.2, "Debye_temperature_from_the_elastic_constants_in_K": 99, "least_lattice_thermal_conductivity_at_300_K_by_Cahill's_model_in_W/(m_K)": 0.2, "lattice_thermal_conductivity_at_300_K_by_Slack's_formula_in_W/(m_K)": null}, "structure": {"origin_choice": 2, "cell": {"a": 9.967}, "sites": [["Rb", "8a", 0.125, 0.125, 0.125], ["Bi", "16d", 0.5, 0.5, 0.5]], "relaxed_in": "vdW-DF2", "starting_structure": "a calculated one from the Materials Project"}, "notes_on_the_results": {"notes": ["Sound, from the elastic constants by VASP's vdW-DF2: in a polycrystal 2.25 km/s lengthwise and 1.02 in shear, from a bulk modulus of 25.0 GPa, a shear modulus of 7.0 GPa and a density of 6.76 g/cm³. Its acoustic impedance is 15.2 MRayl.", "The three waves' speeds in km/s are 2.25, 1.02 and 1.02 along a. Over all directions they range from 1.01 to 2.26.", "Debye temperature: 99 K, from a mean speed of 1.15 km/s, which is over the single crystal's directions and weights the slowest waves most.", "Cahill's model gives 0.20 W/(m K) at 300 K for the conductivity that its lattice would have as a glass, which is roughly the least that it could have.", "In vdW-DF2 it is a metal, whose electrons carry and scatter heat, so Slack's estimate is left out."]}, "run_times": {"this_calculation": ["The learned potential PET-OMat, finite-difference Hessian to precondition DFT's relaxation, 2 runs (6 atoms): 8 to 9 s each on 4 vCPUs (AMD EPYC).", "VASP, vdW-DF2 relaxation in a fixed cell for the elastic constants, 2 runs (6 atoms, 10×10×10 k-mesh, 2 steps): 8.2 to 15 min each on 16 vCPUs.", "Together these used 6.3 vCPU-hours."]}}